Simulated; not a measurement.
{"formula": "Hf2Ru3Sb2", "space_group": "R3m", "property": "Seebeck coefficient against doping and temperature", "of": {"carriers": "holes"}, "method": {"name": "Boltzmann equation at a constant relaxation time, on HSE06's bands with spin–orbit coupling, as our own script fitted them to its levels and r²SCAN's", "program": "The DFT code and BoltzTraP2 26.3.1", "known_error": "In our tests on 16 doped crystals with gaps under 1 eV in r²SCAN, it missed 66 measured coefficients by 20 μV/K in the median, and nine in ten by under 70."}, "notes": ["BoltzTraP2 interpolated the bands from 313 k-points that symmetry leaves distinct, and misses further points near the edges by about 2 meV.", "In an intermetallic compound of a transition metal, HSE06 can make the gap far too wide.", "Each mass is that of one parabolic band with as many holes and the same conductivity or Seebeck coefficient. Those are of the holes alone, and count the undoped crystal's own among them.", "The values without an axis are for grains of all orientations side by side.", "While one sign of carrier conducts, the coefficient depends on how the relaxation time changes with energy, and not on its length. The second set of values has scattering in proportion to the density of states, which in doped crystals missed measurements by more, nearly always falling short, and sometimes had the wrong sign.", "The highest power factor is sought among the dopings of 10¹⁷ to 10²¹ per cm³ that give the coefficient the carriers' own sign, and leave the Fermi level within 0.5 eV of the gap.", "Doping only moves the Fermi level in the static crystal's bands, which is crude at 10²¹ per cm³. Phonon drag and polarons are left out, and whether the crystal can be so doped or so heated isn't calculated."], "caution": "Some of these results are doubtful; see the notes after them.", "values": {"net_doping_per_cm3": [1e+18, 1e+19, 1e+20, 1e+21], "seebeck_coefficient_microvolt_per_K": {"300 K": [450, 258, 105, 30], "600 K": [555, 359, 178, 57], "900 K": [548, 418, 230, 83]}, "seebeck_coefficient_with_scattering_by_density_of_states_microvolt_per_K": {"300 K": [384, 196, 63, 10], "600 K": [485, 290, 119, 21], "900 K": [518, 347, 163, 34]}, "seebeck_coefficient_by_axis_microvolt_per_K": {"a": {"300 K": [458, 265, 109, 32], "600 K": [562, 366, 183, 60], "900 K": [560, 424, 235, 86]}, "c": {"300 K": [436, 246, 96, 25], "600 K": [541, 345, 167, 50], "900 K": [525, 404, 218, 75]}}, "conductivity_over_relaxation_time_1e18_per_ohm_m_s": {"300 K": [0.067, 0.67, 6.7, 56], "600 K": [0.066, 0.66, 6.5, 55], "900 K": [0.087, 0.64, 6.2, 53]}, "conductivity_over_relaxation_time_by_axis_1e18_per_ohm_m_s": {"a": {"300 K": [0.062, 0.63, 6.7, 61], "600 K": [0.065, 0.65, 6.6, 60], "900 K": [0.088, 0.65, 6.4, 58]}, "c": {"300 K": [0.077, 0.75, 6.7, 47], "600 K": [0.068, 0.67, 6.3, 46], "900 K": [0.084, 0.61, 5.8, 44]}}, "undoped_seebeck_coefficient_microvolt_per_K": {"600 K": 682, "900 K": 491}, "undoped_seebeck_coefficient_with_scattering_by_density_of_states_microvolt_per_K": {"600 K": 866, "900 K": 575}, "undoped_seebeck_coefficient_by_axis_microvolt_per_K": {"a": {"600 K": 704, "900 K": 513}, "c": {"600 K": 639, "900 K": 444}}, "undoped_conductivity_over_relaxation_time_1e18_per_ohm_m_s": {"600 K": 0.00083, "900 K": 0.047}, "undoped_conductivity_over_relaxation_time_by_axis_1e18_per_ohm_m_s": {"a": {"600 K": 0.00081, "900 K": 0.047}, "c": {"600 K": 0.00087, "900 K": 0.046}}, "undoped_carriers_of_each_sign_per_cm3": {"600 K": 1.1e+16, "900 K": 6.6e+17}, "fermi_level_below_the_valence_band_top_eV": {"300 K": [-0.07, 0.0, 0.1, 0.39], "600 K": [-0.19, -0.07, 0.08, 0.38], "900 K": [-0.32, -0.17, 0.04, 0.37]}, "conductivity_mass_in_electron_masses": {"300 K": [0.42, 0.42, 0.42, 0.5], "600 K": [0.43, 0.43, 0.43, 0.51], "900 K": [0.44, 0.44, 0.45, 0.53]}, "seebeck_mass_in_electron_masses": {"300 K": [0.71, 0.73, 0.82, 0.99], "600 K": [0.81, 0.81, 0.85, 0.97], "900 K": [0.86, 0.86, 0.89, 0.96]}, "highest_power_factor_over_relaxation_time_1e10_W_per_m_K2_s": {"300 K": 7.3, "600 K": 23, "900 K": 42}, "doping_at_that_power_factor_per_cm3": {"300 K": 1e+20, "600 K": 3e+20, "900 K": 4e+20}, "seebeck_coefficient_at_that_power_factor_microvolt_per_K": {"300 K": 103, "600 K": 118, "900 K": 133}, "gap_of_these_bands_eV": 1.05}, "structure": {"cell": {"a": 4.481, "c": 21.853}, "sites": [["Hf", "3a", 0, 0, 0], ["Hf", "3a", 0, 0, 0.4928], ["Ru", "3a", 0, 0, 0.1245], ["Ru", "3a", 0, 0, 0.6189], ["Ru", "3a", 0, 0, 0.8731], ["Sb", "3a", 0, 0, 0.2517], ["Sb", "3a", 0, 0, 0.7433]], "relaxed_in": "r²SCAN", "starting_structure": "a calculated one from the Open Quantum Materials Database"}, "ground_state": {"method": "r²SCAN", "program": "dft", "energy_above_hull_meV_per_atom": 0, "magnetic_order": "none"}, "notes_on_the_results": {"notes": ["The bands are r²SCAN's, corrected by a fit to HSE06's own levels at 50 k-points. Near the edges the fit misses a point that is left out of it by about 9 meV, on average.", "The bands have a gap of 1.05 eV, against a gap of 0.68 eV in r²SCAN with spin–orbit coupling.", "Within 0.3 eV of their top, the valence bands have maxima at Γ (one valley, shared by 2 bands) and at Γ (one valley, 0.07 eV lower). Near the conduction band's bottom the fit misses one of HSE06's own levels by 30 meV.", "The undoped crystal's own electrons and holes change the coefficient by 10 μV/K or more up to 10¹⁸ per cm³ at 900 K, and the second set's often at heavier doping and lower temperature too. Those values hang on the gap, and on giving electrons and holes the same relaxation time.", "The undoped values hang on the gap, and the coefficient above all on the assumption that electrons and holes have the same relaxation time. At 600 K they hold only for a perfect crystal, since a real one's defects can outnumber so few carriers. At 600 K the coefficient can be tens of μV/K off, since the sums count no state over 18 kT from the Fermi level. At 300 K the gap is too wide for the sums to give them.", "The remaining notes are on the crystal's structure and ground state.", "Without spin–orbit coupling, a narrow gap in r²SCAN of a compound of Sb, Te, Hg or Tl can be too wide as well as too narrow."]}, "run_times": {"this_property": ["r²SCAN+SOC single point with band energies, 6 runs (7 atoms, 196 k-points): from 14 s (bands at 42 k-points) to 24 s (bands at 103 k-points) on 16 vCPUs (AMD EPYC), summing to 1.9 min.", "r²SCAN+SOC single point with band energies, 2 runs (7 atoms, 196 k-points): 46 s (bands at 3 k-points) and 48 s (bands at 8 k-points) on 4 vCPUs (AMD EPYC).", "Gaussian-process model of a hybrid's correction to the bands, 4 runs: 2 to 3 s each on 4 vCPUs, summing to 10 s.", "HSE06+SOC single point with band energies, 3 runs (7 atoms, 32 k-points, light settings): from 2.1 min (bands at 12 k-points) to 2.7 min (bands at 18 k-points) on 16 vCPUs (AMD EPYC), summing to 7.4 min.", "BoltzTraP2, band interpolation and Boltzmann transport (7 atoms, 14 bands, 313 irreducible k-points): 24 s on 4 vCPUs (AMD EPYC).", "BoltzTraP2, band interpolation and search for valleys (7 atoms, 14 bands, 313 irreducible k-points): 24 s on 4 vCPUs (AMD EPYC).", "Together these used 2.6 vCPU-hours."]}}